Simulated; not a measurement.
{"formula": "Rb3NaMn2Cl8", "space_group": "P-3m1", "property": "relaxed structure and formation energy", "method": {"name": "r²SCAN+U+rVV10 (U = 1.7 eV on Mn)", "program": "dft", "known_error": "On oxides and halides with a U in our tests, it missed measured formation enthalpies by 0.03 eV per atom and volumes by 2% on average. Its competing phases and elements may have used any of our builds. Put on one zero, their energies agreed within 0.13 meV per atom in nine of ten, but about one magnetic run in fifty ended in another state."}, "notes": ["A learned potential took the relaxation's first steps, and DFT finished it. No distortion of lower symmetry was looked for, except any that an order of spins or orbitals brings, so the crystal may be unstable against one.", "The hull is built from a list of measured and predicted phases of these elements, in the same method. Most of those were relaxed by a learned potential and then loosely by DFT, which in a few left the potential's cell as it was.", "The energies of the metals with a U, and of O₂, F₂ and Cl₂, each have a shift that is fitted to measured formation enthalpies.", "A label such as Rb1 counts that element's sites, in the structure's order.", "The formation energy is relative to bcc Rb, bcc Na, Mn's fitted energy and Cl₂'s fitted energy.", "Our list of phases has no other structure of this formula, so none was compared.", "Its gap is called direct or indirect in the zone of the magnetic cell, which is twice as large as the crystal's primitive cell and folds its bands.", "In our tests on five chlorides and bromides, the gap in r²SCAN with a U was up to 1.5 eV too narrow.", "r²SCAN+U+rVV10 can choose the wrong magnetic order, or give one to a crystal that really has none."], "structure": {"cell": {"a": 7.204, "c": 9.227}, "sites": [["Rb", "1a", 0, 0, 0], ["Rb", "2d", "1/3", "2/3", 0.3893], ["Na", "1b", 0, 0, 0.5], ["Mn", "2d", "1/3", "2/3", 0.8045], ["Cl", "2d", "1/3", "2/3", 0.0537], ["Cl", "6i", 0.1646, 0.8354, 0.6874]], "relaxed_in": "r²SCAN+U+rVV10 (U = 1.7 eV on Mn)", "before_relaxation": {"source": "a calculated one from the Alexandria database", "space_group": "P-3m1", "cell": {"a": 7.447, "c": 9.359}, "sites": [["Rb", "1a", 0, 0, 0], ["Rb", "2d", "1/3", "2/3", 0.377], ["Na", "1b", 0, 0, 0.5], ["Mn", "2d", "1/3", "2/3", 0.7945], ["Cl", "2d", "1/3", "2/3", 0.0392], ["Cl", "6i", 0.1677, 0.8323, 0.6859]]}}, "values": {"formation_energy_eV_per_atom": -1.942, "energy_above_hull_meV_per_atom": 64, "band_gap_eV": 4.57, "gap_is_direct": true, "least_direct_gap_eV": 4.57, "density_g_per_cm3": 2.69, "volume_Å3_per_atom": 29.62, "magnetic_order": "antiferromagnetic", "kind_of_order_is_decided_in_this_method": true, "net_moment_μB_per_formula_unit": 0.0, "dimensions_of_bonding": 3, "is_polar": false, "nearest_neighbours_Å": {"Mn–Cl": 2.3, "Na–Cl": 2.69, "Rb–Cl": 3.1}, "neighbours": {"Rb1": "12 Cl (6 at 3.54 and 6 at 4.19 Å) [distorted RbCl₁₂ icosahedron]", "Rb2": "10 Cl (1 at 3.10, 3 at 3.46 and 6 at 3.67 Å)", "Na": "6 Cl at 2.69 Å [NaCl₆ octahedron, angles 83 to 97°]", "Mn": "4 Cl (1 at 2.30 and 3 at 2.37 Å) [MnCl₄ tetrahedron, angles 101 to 117°]", "Cl1": "1 Mn at 2.30 Å and 4 Rb (1 at 3.10 and 3 at 4.19 Å)", "Cl2": "1 Mn at 2.37 Å, 1 Na at 2.69 Å and 4 Rb (1 at 3.46, 1 at 3.54 and 2 at 3.67 Å)"}, "shortest_distances_of_other_pairs_Å": {"Rb–Mn": 3.83}, "lowest_mixture_of_other_formulas": [{"formula": "Rb3Mn2Cl7", "space_group": "I4/mmm", "share_of_atoms": 0.857, "formation_energy_eV_per_atom": -1.992, "structure_is_from": "the Materials Project"}, {"formula": "NaCl", "space_group": "Fm-3m", "share_of_atoms": 0.143, "formation_energy_eV_per_atom": -2.091, "structure_is_from": "the Materials Project"}], "energy_above_that_mixture_meV_per_atom": 64}, "notes_on_the_results": {"notes": ["Through its 6 Cl, Na shares corners with 6 Mn. Through its 4 Cl, Mn shares corners with 3 Na. That count leaves out Rb.", "Occupations of the d shells' natural orbitals, out of 1 for each spin, with U = 1.7 eV on Mn: Mn, majority 1.00 × 2, 0.99 × 3 and minority 0.08 × 3, 0.04 × 2."]}, "run_times": {"relaxation_and_ground_state": ["The learned potential PET-OMat, first guess at the structure, which DFT may not use (14 atoms): 11 s on 4 vCPUs (AMD EPYC).", "r²SCAN+U+rVV10 single point, 7 runs (spin-polarised): from 14 s (14 atoms, 18 k-points, light settings) to 22 s (28 atoms, 9 k-points, light settings) on 4 vCPUs (Intel Xeon), summing to 2.1 min.", "r²SCAN+U+rVV10 single point, 7 runs (spin-polarised): from 5 s (14 atoms, 100 k-points) to 43 s (28 atoms, 72 k-points) on 16 vCPUs, summing to 1.9 min.", "r²SCAN+U+rVV10 relaxation (14 atoms, 18 k-points, spin-polarised, 6 steps): 7 s on 16 vCPUs (AMD EPYC).", "r²SCAN+U+rVV10 single point with band energies, 2 runs (28 atoms, 72 k-points, spin-polarised): 29 s (bands at 12 k-points) and 1.8 min (bands at 59 k-points) on 16 vCPUs.", "Together these used 78 vCPU-minutes."]}}